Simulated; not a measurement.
{"formula": "Sc3Ir", "space_group": "Pnma", "property": "orbital make-up of the electronic states", "method": {"name": "r²SCAN, with Löwdin's projections of the states", "program": "our DFT code", "known_error": "In our tests on 61 crystals, our DFT code and VASP agreed within 0.05 eV on a centre and 1 point on a share nine times in ten, but another choice of orbitals often changes a share by 10 to 60% of itself, and typically moves a centre by 0.1 eV, or by 0.3 for an early metal's d and 0.7 for a metal's p."}, "notes": ["Our DFT code projects the states on free atoms' orbitals, made orthogonal by Löwdin's method, and our own script averages over energy, so counts and shares are approximate.", "A shell's centre is the mean energy of the middle 80% of its filled states, over all its element's atoms, and its marks are the means around their 10% and 90% points. Its count includes its share of the bonds, so a formally empty shell has one too.", "Energies are from the Fermi level, and states are counted down to −12 eV, or −17 for Sc 3d. A shell may have gaps between its marks, so its centre is a mean and needn't be a level. Weight in a distant band can pull a mark far out, and the centre too.", "Densities of states are of both spins, and are converged to about 5%, except beside narrow peaks and in dips. Those at the Fermi level are averaged over about 0.1 eV, so beside a steep edge they take in its tail.", "The rest of the states lies in shells that aren't named, such as most elements' outer s, or in no orbital, as between the atoms. Most metals' empty p shells aren't projected on, so their neighbours' counts and shares take in part of that weight.", "The d shell of Sc is wide enough to take in part of the neighbours' states, so its weight in the filled states and at the Fermi level can be too high.", "These states are calculated without spin–orbit coupling, which would split Ir 5d."], "caution": "The crystal's structure or ground state is in some doubt; see the notes after the results.", "structure": {"cell": {"a": 6.754, "b": 8.358, "c": 6.063}, "sites": [["Sc", "4c", 0.0324, 0.25, 0.1023], ["Sc", "8d", 0.1778, 0.0558, 0.6808], ["Ir", "4c", 0.3965, 0.25, 0.9748]], "relaxed_in": "r²SCAN", "starting_structure": "a calculated one, made by putting other elements into a structure from the Materials Project or the Crystallography Open Database and relaxing it with the learned potential PET-OMat"}, "values": {"filled_shells": {"Sc 3d": {"electrons_per_atom": 1.8, "centre_eV": -1.8, "lower_mark_eV": -3.7, "upper_mark_eV": -0.3}, "Ir 5d": {"electrons_per_atom": 8.1, "centre_eV": -3.17, "lower_mark_eV": -3.7, "upper_mark_eV": -2.4}}, "states_at_the_fermi_level_per_eV_per_atom": 0.59, "mean_states_per_eV_per_atom_in_ranges_from_the_fermi_level": {"−1.5 to 0 eV": 0.64, "−0.3 to 0 eV": 0.68, "0 to 0.3 eV": 0.96, "0 to 1.5 eV": 1.33}, "shares_at_the_fermi_level_percent": {"Sc 3d": 73, "Ir 5d": 6, "the rest": 21}, "states_at_the_fermi_level_per_eV_per_atom_of_its_element": {"Sc 3d": 0.58, "Ir 5d": 0.14}}, "ground_state": {"method": "r²SCAN", "program": "our DFT code", "energy_above_hull_meV_per_atom": 36, "magnetic_order": "none"}, "notes_on_the_results": {"notes": ["Within 1.5 eV of the Fermi level the density of states, per eV and atom and averaged over about 0.1 eV, is highest (2.10) at +1.40 eV. Within 1.5 eV of the Fermi level it is lowest (0.30) at −1.05 eV.", "The remaining notes are on the crystal's structure and ground state.", "Learned potentials relaxed some other structures of this formula and put them higher, and DFT didn't calculate them, so one may still be lower."]}, "run_times": {"this_property": ["Our DFT code, r²SCAN single point with density of states (16 atoms, 180 k-points, 880-point k-mesh for the density of states): 84 s on 16 vCPUs (Intel Xeon)."]}}